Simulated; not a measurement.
{"formula": "K2Co2PdO6", "space_group": "C2/m", "property": "Bader charges", "method": {"name": "r²SCAN+U (U = 2.3 eV on Co), with Bader's analysis of the density", "program": "our DFT code", "known_error": "In our tests on over 100 crystals, our DFT code's and VASP's mean charges of an element differed by 0.01 e in the median, and by about 0.3 e at most, in perchlorates, where our DFT code's match a calculation with all the electrons."}, "notes": ["A Bader charge is not an oxidation state: in a salt it's usually smaller, and in an alloy it also counts how the atoms share the space.", "Our own script averages the atoms' charges, and gives any maximum of the density on a bond between two like atoms of a non-metal or metalloid to those atoms.", "The remaining notes are on the crystal's structure and ground state.", "In a compound of low-spin Fe, Co or Ni without moments, the gap in r²SCAN+U can be too wide as well as too narrow."], "values": {"mean_charges_e": {"K": 0.85, "Co": 1.49, "Pd": 1.44, "O": -1.02}, "mean_basin_volumes_Å3": {"K": 17.2, "Co": 7.5, "Pd": 11.1, "O": 12.2}}, "structure": {"cell": {"a": 5.079, "b": 8.812, "c": 6.277, "beta": 105.48}, "sites": [["K", "4g", 0, 0.1662, 0], ["Co", "4h", 0, 0.3338, 0.5], ["Pd", "2c", 0, 0, 0.5], ["O", "4i", 0.2908, 0, 0.3363], ["O", "8j", 0.2256, 0.1719, 0.6625]], "relaxed_in": "r²SCAN+U (U = 2.3 eV on Co)", "starting_structure": "a guess, made by putting other elements into another crystal's structure, and relaxing or resizing it with learned potentials"}, "ground_state": {"method": "r²SCAN+U", "program": "our DFT code", "energy_above_hull_meV_per_atom": 0, "magnetic_order": "none"}, "run_times": {"this_property": ["Our DFT code, r²SCAN+U single point with Bader charges (11 atoms, 320 k-points): 29 s on 4 vCPUs (AMD EPYC)."]}}